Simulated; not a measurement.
{"formula": "Tl2TeO3", "space_group": "P2_1/c", "property": "point defect", "of": {"defect": "Tl on Te's site"}, "method": {"name": "HSE06 supercell at one k-point, with the atoms held where r²SCAN+rVV10 left them after a search in PBEsol, and corrected for its size", "program": "VASP 6.6.1, with our DFT code for the band gap and the permittivities, and pydefect 0.10.1 for the correction"}, "notes": ["Charges from −1 to −3 were calculated, in a supercell of 48 atoms whose images lie 9.6 Å apart. There, at one mean-value k-point, away from Γ, VASP relaxed eight defect structures with PBEsol, and then, with r²SCAN+rVV10, the best at each charge that the defect held. A relaxation stops, often at its first step in the second functional, once it is predicted to gain under 4 meV more in the first or 8 meV in the second, and that gain is counted. One that runs out of steps may have up to 50 meV left. The size correction (after Kumagai and Oba) uses a static permittivity of 17 to 20 by axis.", "Only the nearest neighbours are listed, so longer bonds may be left out.", "In such a compound of Tl, HSE06's gap may be too wide as well as too narrow, and the levels' depths err with it.", "The remaining notes are on the crystal's structure and ground state.", "The gap in r²SCAN+rVV10 is typically 20 to 30% too narrow, by our tests."], "values": {"host_band_gap_eV": 3.1, "stable_charges": null, "transition_levels": [{"charges": "0/-1", "above_valence_band_eV": null, "below_conduction_band_eV": null}, {"charges": "-1/-3", "above_valence_band_eV": 1.81, "below_conduction_band_eV": 1.28}]}, "structure": {"cell": {"a": 8.877, "b": 4.824, "c": 11.693, "beta": 109.48}, "sites": [["Tl", "4e", 0.0044, 0.2348, 0.3854], ["Tl", "4e", 0.3079, 0.2305, 0.1884], ["Te", "4e", 0.3339, 0.7494, 0.4291], ["O", "4e", 0.1142, 0.7006, 0.3424], ["O", "4e", 0.3312, 0.1384, 0.4265], ["O", "4e", 0.4078, 0.6956, 0.2976]], "relaxed_in": "r²SCAN+rVV10", "starting_structure": "a calculated one from the Materials Cloud three-dimensional crystals database, as copied in the data set Massive Atomic Diversity"}, "ground_state": {"method": "r²SCAN+rVV10", "program": "our DFT code", "energy_above_hull_meV_per_atom": 0, "magnetic_order": "none"}, "notes_on_the_results": {"notes": ["VASP then ran HSE06 on four of the defect's structures and on the perfect cell, with the atoms held. Those are the states that were stable in r²SCAN or might become so, and the hybrid hasn't tested any other charge. The valence-band top is the perfect cell's highest level, moved by r²SCAN's step from its k-point to the true top, and the gap of 3.1 eV is HSE06's by our DFT code. These values leave out spin–orbit coupling, which narrows the ground state's gap by 0.10 eV.", "The study in r²SCAN has these doubts. No charge more positive than −1 was calculated. The defect may rearrange again to take more carriers, so which of those are stable isn't known. The hybrid ran only on its structures, so a level beside a charge of 0 isn't settled here either.", "As the Fermi level rises through the gap, the defect's charge seems to go from 0 to −1, then −3. (0/−1) isn't settled: at a charge of 0, its hole might trap itself in so polar a crystal, and no distortion that would trap it was calculated. (−1/−3) lies 1.81 eV above the valence-band top and 1.28 eV below the conduction-band bottom. It takes more than one electron at once (negative U), and there the charge −2 lies 0.18 eV higher. It isn't known whether the defect can turn positive.", "Counting from the valence-band top, the study from r²SCAN+rVV10's energies, in the same gap, has (0/−1) not settled; (−1/−3) at 1.67 eV. Not all of that study's levels are settled.", "At a charge of −3, it has 3 O at 2.34 to 2.61 Å, where Te had 3 O at 1.88 Å, and lies 0.4 Å off the site, and one O atom has moved 0.9 Å away from the defect's site. At a charge of −1, it has 4 O at 2.10 to 2.35 Å, where Te had 3 O at 1.88 Å."], "on_the_method": {"known_error": "This sort of defect wasn't checked systematically, but donors' levels deeper than 0.1 eV were 0.3 eV from measured ones on average, and anion vacancies' 0.5 eV."}}, "run_times": {"this_property": ["Our DFT code, r²SCAN single point (24 atoms, 18 k-points): 15 s on 4 vCPUs (AMD EPYC).", "Our DFT code, r²SCAN single point (24 atoms, 96 k-points): 14 s on 16 vCPUs (AMD EPYC).", "Our DFT code, r²SCAN single point with band energies, 4 runs (24 atoms, 18 k-points): from 8 s (bands at 15 k-points) to 21 s (bands at 74 k-points) on 16 vCPUs (AMD EPYC), summing to 54 s.", "Our DFT code, HSE06 single point with band energies (24 atoms, 18 k-points, bands at 2 k-points): 3.0 min on 16 vCPUs (AMD EPYC).", "Our DFT code, r²SCAN single point with band energies (24 atoms, 50 k-points, bands at 4 k-points): 27 s on 4 vCPUs (Intel Xeon Platinum 8175M).", "Our DFT code, r²SCAN DFPT Γ-point phonons, permittivity and Born charges with their ground state (24 atoms, 36 k-points, further k-points of its own for the field's response): 2.1 min on 16 vCPUs (Intel Xeon 6975P-C).", "pydefect, finite-size charge corrections, 22 runs: 2 to 4 s each on 4 vCPUs (AMD EPYC), summing to 59 s.", "Its runs, timed or not, include those on the perfect crystal, and the semilocal search for the defect's structures."]}}